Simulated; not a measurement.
{"guest": "I", "face": "TiSi(210)", "about": "I in place of Si, from the face inwards. That bears on whether it gathers at the face of a growing film of TiSi, or is buried in it. The face was cut from the crystal with a = 6.52, b = 3.63, c = 4.99 Å, with Si and Ti outermost.", "method": "Plane-wave PAW DFT in VASP 6.6.1, with its usual datasets at 450 eV. rev-vdW-DF2 made the structures, from the proposals of the learned potential PET-MAD. RPBE, BEEF-vdW and r²SCAN+rVV10 are single points on those, with all lengths scaled to each one's own lattice. The face is an ideal one, in a small cell with no other defect, and energies are electronic unless they say otherwise. The slab is Ti40Si40, 10.6 Å thick with its lowest 24 atoms held, in a cell of 0.97 nm² by 24 Å. Its k-mesh is 2×2 shifted for structures and 3×4 shifted for energies, which are extrapolated from a Gaussian smearing of 0.2 eV, and have a dipole correction. The slab's runs have no spin, and each state was tested for a magnet from one start in rev-vdW-DF2. Against rev-vdW-DF2's, lengths are +1.0% in RPBE, +0.1% in BEEF-vdW, -0.2% in r²SCAN+rVV10. The guest is counted from HI less ½ H2, in the gas, and the atom that it replaces from solid Si, which needn't be in equilibrium with this compound.", "search": "One Si atom was replaced in each of 4 of its planes. At each site, PET-MAD relaxed 32 starts up to 1.5 Å off the site, and DFT the lowest one or two that stayed within 2.4 Å of it and left the other atoms on theirs. Any structure in which whole planes of the film had slid was set aside, even if lower, since these values are for the unfaulted film. The guest may be lower between the atoms, on top of the face, or where a neighbour has filled the site, none of which is sought here, and nor is any barrier.", "known_errors": ["Our check against measurements, mostly quoted ones, had only lone atoms in pure metals, with no halogen and only two on a lattice site. It added the interstitials' zero-point energies. For the deepest H's energy against the enthalpy of solution in the bulk, in 14 cases (H), rev-vdW-DF2 was off by a mean 0.11 eV (24% of their mean size), and by 21% in the changes between them, which met our mark. The first figure is 42% in RPBE, 52% in BEEF-vdW and 23% in r²SCAN+rVV10. For the face's state against the deepest, beside the enthalpy of segregation, in 15 cases (C, S, Si and H), rev-vdW-DF2 was off by a mean 0.29 eV (23% of their mean size), and by 56% in the changes between them, which missed our mark. The first figure is 25% in RPBE, 25% in BEEF-vdW and 30% in r²SCAN+rVV10. Those on a lattice site were off by 0.70 eV (50%) and 0.75 eV (79%), against measurements that we had marked beforehand as weak.", "In random samples, the differences between a case's states and tops moved by a mean 0.01 eV (1% of their mean size) and at most 0.10 eV, in 174 cases, with two more k-points each way in rev-vdW-DF2. Lone atoms' formation energies then moved by a mean 0.01 eV (1% of their mean size) and at most 0.14 eV, in 171 cases. The Bader charges' grid wasn't tested.", "Our DFT code, a second code with its own datasets, differed on the energies between states and tops by a mean 0.02 eV (1% of their mean size) and at most 0.14 eV, in 122 cases, and in r²SCAN+rVV10 by a mean 0.02 eV (1% of their mean size) and at most 0.15 eV, in 122 cases. It didn't repeat the formation energies.", "On lattice sites, a larger slab moved those differences in rev-vdW-DF2 by a mean 0.11 eV (13% of their mean size) and at most 0.53 eV, in 18 cases, and the formation energies by a mean 0.09 eV (5% of their mean size) and at most 0.59 eV, in 20 cases.", "Between the atoms, a larger slab moved those differences in rev-vdW-DF2 by a mean 0.08 eV (4% of their mean size) and at most 0.37 eV, in 9 cases, and the formation energies by a mean 0.05 eV (4% of their mean size) and at most 0.20 eV, in 9 cases.", "With three times the starts, on the same potential, 1 of 119 states and 1 of 15 tops were new or over 0.05 eV lower."], "sites": [{"site_under_the_outermost_atoms_Å": 0.0, "the_guest_lies": "beside or over the vacancy, rather than in it", "formation_energy_eV": {"rev-vdW-DF2": -0.75, "RPBE": -0.2, "BEEF-vdW": -0.59, "r²SCAN+rVV10": -0.69, "range": "0.55 eV, 99% of their mean size", "signs": "agree"}, "energy_over_that_at_5.0_Å_eV": {"rev-vdW-DF2": -4.36, "RPBE": -4.61, "BEEF-vdW": -4.72, "r²SCAN+rVV10": -4.77, "range": "0.41 eV, 9% of their mean size", "signs": "agree"}, "in_rev-vdW-DF2": {"move_off_the_site_Å": 1.56, "height_over_the_clean_face's_outermost_atoms_Å": 1.35, "nearest_neighbours_Å": {"Ti": [2.79, 2.93, 3.08]}, "bader_charge_e": -0.6, "largest_move_of_a_film_atom_Å": 0.14, "it_and_its_neighbours_Å": "I 0.00 0.00 1.35; Ti 0.50 -1.66 -0.84; Ti -2.38 -0.26 -0.34; Ti 2.40 0.85 -0.39"}}, {"site_under_the_outermost_atoms_Å": 0.7, "the_guest_lies": "beside or over the vacancy, rather than in it", "formation_energy_eV": {"rev-vdW-DF2": -0.05, "RPBE": 0.59, "BEEF-vdW": 0.24, "r²SCAN+rVV10": 0.14, "range": "0.64 eV, 251% of their mean size", "signs": "differ"}, "energy_over_that_at_5.0_Å_eV": {"rev-vdW-DF2": -3.65, "RPBE": -3.82, "BEEF-vdW": -3.89, "r²SCAN+rVV10": -3.94, "range": "0.29 eV, 8% of their mean size", "signs": "agree"}, "in_rev-vdW-DF2": {"move_off_the_site_Å": 1.81, "height_over_the_clean_face's_outermost_atoms_Å": 1.1, "nearest_neighbours_Å": {"Ti": [2.78, 2.87, 3.03, 3.36], "Si": [3.07]}, "bader_charge_e": -0.55, "largest_move_of_a_film_atom_Å": 0.19, "it_and_its_neighbours_Å": "I 0.00 0.00 1.10; Ti 1.24 -1.95 -0.44; Ti 1.84 1.10 -0.81; Ti -1.05 2.39 -0.43; Si -2.79 0.43 -0.11; Ti -1.89 -2.05 -0.78"}}, {"site_under_the_outermost_atoms_Å": 3.4, "the_guest_lies": "in the site", "formation_energy_eV": {"rev-vdW-DF2": 3.64, "RPBE": 4.45, "BEEF-vdW": 4.17, "r²SCAN+rVV10": 4.12, "range": "0.81 eV, 20% of their mean size", "signs": "agree"}, "energy_over_that_at_5.0_Å_eV": {"rev-vdW-DF2": 0.04, "RPBE": 0.04, "BEEF-vdW": 0.04, "r²SCAN+rVV10": 0.04, "range": "0.00 eV, of values near zero", "signs": "agree"}, "in_rev-vdW-DF2": {"move_off_the_site_Å": 0.23, "height_over_the_clean_face's_outermost_atoms_Å": -3.22, "nearest_neighbours_Å": {"Ti": [2.59, 2.61, 2.63, 2.66, 2.68, 2.83, 2.94], "Si": [2.71, 2.75]}, "bader_charge_e": -0.96, "largest_move_of_a_film_atom_Å": 0.26, "it_and_its_neighbours_Å": "I 0.00 0.00 -3.22; Ti -0.63 2.41 -2.54; Ti -0.08 -0.35 -0.64; Ti 2.47 0.90 -3.13; Ti -0.12 1.00 -5.69; Ti -2.66 -0.29 -3.06; Si -0.98 -2.42 -2.47; Si 1.66 -1.17 -5.08; Ti 1.66 -2.23 -2.66; Ti -0.74 -2.15 -5.09"}}, {"site_under_the_outermost_atoms_Å": 5.0, "the_guest_lies": "in the site", "formation_energy_eV": {"rev-vdW-DF2": 3.61, "RPBE": 4.41, "BEEF-vdW": 4.13, "r²SCAN+rVV10": 4.08, "range": "0.80 eV, 20% of their mean size", "signs": "agree"}, "in_rev-vdW-DF2": {"move_off_the_site_Å": 0.19, "height_over_the_clean_face's_outermost_atoms_Å": -4.95, "nearest_neighbours_Å": {"Ti": [2.59, 2.65, 2.67, 2.69, 2.69, 2.84, 2.87], "Si": [2.73, 2.74]}, "bader_charge_e": -0.92, "largest_move_of_a_film_atom_Å": 0.28, "it_and_its_neighbours_Å": "I 0.00 0.00 -4.95; Ti -1.63 1.88 -5.67; Ti -2.22 -1.44 -5.11; Ti 1.77 1.99 -5.15; Ti 0.31 -0.16 -7.61; Ti -0.82 0.67 -2.47; Si 2.52 -0.69 -5.75; Si -0.03 -2.07 -3.16; Ti 0.78 -2.66 -5.58; Ti 2.13 -0.63 -3.13"}}], "run_times": ["rev-vdW-DF2 single points on a crystal at several volumes in VASP, 2 runs (2 to 8 atoms): 395 to 549 s each on 16 vCPUs (AMD EPYC, Intel Xeon).", "RPBE single points on a crystal at several volumes in VASP, 2 runs (2 to 8 atoms): 23 to 211 s each on 16 vCPUs (AMD EPYC, Intel Xeon).", "BEEF-vdW single points on a crystal at several volumes in VASP, 2 runs (2 to 8 atoms): 395 to 566 s each on 16 vCPUs (AMD EPYC, Intel Xeon).", "r²SCAN+rVV10 single points on a crystal at several volumes in VASP, 2 runs (2 to 8 atoms): 367 to 863 s each on 16 vCPUs (AMD EPYC).", "a search with the learned potential PET-MAD, 5 runs (80 atoms): 42 to 110 s each on 16 vCPUs (AMD EPYC, Intel Xeon).", "rev-vdW-DF2 relaxation of a slab in VASP, with the learned potential PET-MAD choosing the steps, 6 runs (80 atoms): 752 to 1,235 s each on 16 vCPUs (AMD EPYC, Intel Xeon).", "rev-vdW-DF2 single point on a slab in VASP, with Bader's charges by critic2, 5 runs (80 atoms): 1,215 to 4,116 s each on 16 vCPUs (AMD EPYC, Intel Xeon).", "RPBE, BEEF-vdW and r²SCAN+rVV10 single points on a slab in VASP, 5 runs (80 atoms): 6,242 to 10,780 s each on 16 vCPUs (AMD EPYC, Intel Xeon).", "rev-vdW-DF2 test for spin in VASP, 5 runs (80 atoms): 1,394 to 7,119 s each on 16 vCPUs (AMD EPYC, Intel Xeon).", "rev-vdW-DF2 relaxation of a molecule, and its single points in four functionals, in VASP, 2 runs (2 atoms): 132 to 291 s each on 16 vCPUs (AMD EPYC, Intel Xeon)."]}